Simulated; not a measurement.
{"material": "amorphous SiO₂/largely crystalline HfO₂ with an oxide layer of 50% Ga and 50% Ta", "family": "dipole layers between amorphous silica and largely crystalline hafnia", "design": {"dopant": "Ta", "codopant": "Ga", "share": 50}, "added_cations_1e14_per_cm2": {"Ga": 3.63, "Ta": 3.63}, "method": "Learned potentials made this structure. NEP89 quenched the two films, and PET-MAD relaxed them, and then, with every mass set to 25 u, melted the middle of the stack at 5000 K, held it at 3200 K for 4.5 ps, cooled it to 1400 K in 9 ps and then to 100 K, and relaxed it. r²SCAN at 500 eV (PAW, Γ point, dipole correction) then relaxed it for up to 12 steps, towards 0.12 eV/Å. Atoms tagged 0 stayed where the potentials put them, and those tagged 2 moved as one body. The undoped stacks' and crystalline oxides' values were calculated beforehand in the DFT code, with the same PAW files. A threshold shift is the vacuum step of a blank, which is the same stack with a layer of HfO₂, less this stack's.", "check_against_measurements": "This method missed its check: for six elements, differences between mean shifts were 0.32 V off, where 0.25 was allowed and predicting no change gives 0.44. That supports a large change's direction, and not its size. The other quantities are unchecked. No measured shift was compared for Ga.", "limits": "There is no silicon channel, gate metal or fixed charge, and the layer was put at the interface by hand. The potentials have no explicit long-range electrostatics. PET-MAD's energies favour large dipoles more than r²SCAN's do, so it probably exaggerates differences between layers. The slab's free faces can set its gap. The melt's height is fixed by an assumed volume for each oxide, which the added thickness mostly repeats.", "note": "This is one small glass. Its step scatters from glass to glass by 0.6 to 1.2 V, depending on the layer, so only the mean of many is a prediction. A state's shares are as the DFT code divides it among the atoms, and another division would give other shares.", "zero_of_the_shifts": "The blank only adds HfO₂ to HfO₂, which should shift nothing, yet its vacuum step lies 0.26 ± 0.05 V from that of the stack with no layer, for an unknown cause. So the zero of these shifts is unsure by about that much, and those from the blank were mostly more negative than the measured ones.", "threshold_shift_of_all_cells_V": {"mean": 0.022, "standard_error": 0.058, "cells": 127, "mean_from_the_stack_with_no_layer": 0.29}, "r2SCAN": {"vacuum_step_hafnia_less_silica_eV": -1.411, "slab_gap_eV": 3.84, "highest_filled_state_shares": {"O": 0.96, "Si": 0.0, "Hf": 0.04, "Ga": 0.0, "Ta": 0.0}, "lowest_empty_state_shares": {"O": 0.37, "Si": 0.0, "Hf": 0.22, "Ga": 0.01, "Ta": 0.4}, "threshold_shift_V": -0.418, "largest_force_left_eV_per_angstrom": 0.109, "dopants": {"Ga": {"effective_coordination_number": 3.95, "oxygen_bond_angstrom": 1.85, "share_of_its_oxygens_on_Si": 0.36, "share_of_its_oxygens_on_Hf": 0.64}, "Ta": {"effective_coordination_number": 4.94, "oxygen_bond_angstrom": 1.931, "share_of_its_oxygens_on_Si": 0.11, "share_of_its_oxygens_on_Hf": 0.84}}, "Si_O_Si_bridges": 43, "oxygens_on_one_Si": 10, "O_O_bonds": 0}, "structure_from_the_learned_potentials": {"cell_angstrom": [10.5, 10.5, 29.0], "elements": "O O Si O O Si O O O O Si Si O Si O O Si Si Si O Si O O O Si Si O O O O Si Si O O O O Si O O O O O Si O Si Si O Si O O O O Si O O O O O O O O Si O Si Si Si O O Si O O O O O Hf O O O O O O Hf Hf Hf Hf O Hf Hf O O O O O O O Hf O Hf O O O O O O Hf O Hf Hf O O Hf O Hf O O O O O Hf Hf Hf O O Hf O O O Hf O O O Hf Hf O O Hf O O O O Hf Hf O O O O Ga O Ta Ta O O O O Ta O O O O Ga Ta O O Ga Ga O O O", "tags": "100111001101111001110010100101000110100000010100001100010110011111110101211221212111122111112222212112211222112221221111111122221112212212112222111111111111111111111111", "positions_angstrom": [[8.5, 5.604, 13.66], [4.109, 6.675, 7.437], [1.584, 4.051, 7.961], [7.681, 10.252, 14.233], [6.751, 5.96, 11.484], [1.613, 4.541, 11.248], [2.352, 7.379, 5.684], [8.678, 5.124, 7.578], [3.874, 2.097, 10.01], [6.438, 2.051, 10.518], [1.629, 8.667, 6.405], [7.082, 6.342, 13.021], [2.658, 0.031, 12.661], [1.395, 9.181, 9.461], [9.341, 9.542, 12.265], [1.655, 8.47, 8.031], [7.398, 9.168, 8.494], [4.035, 9.779, 12.198], [9.141, 10.057, 10.732], [2.29, 3.415, 12.247], [3.836, 0.393, 6.262], [2.869, 3.189, 7.493], [3.779, 8.173, 12.384], [0.127, 3.354, 7.796], [3.144, 7.219, 11.234], [7.943, 5.652, 6.214], [7.91, 9.407, 5.394], [10.364, 9.47, 9.869], [6.96, 10.434, 7.574], [2.067, 8.139, 10.474], [5.672, 6.67, 7.857], [6.789, 10.482, 5.953], [5.194, 10.15, 5.712], [2.068, 0.148, 9.489], [5.244, 10.13, 13.216], [5.534, 3.272, 6.619], [8.523, 9.029, 13.55], [0.074, 8.82, 5.917], [6.182, 8.06, 8.553], [6.534, 6.389, 6.526], [7.602, 4.289, 5.341], [2.514, 9.981, 6.01], [3.943, 3.288, 6.263], [4.346, 10.151, 10.617], [9.007, 8.393, 6.12], [6.044, 10.102, 14.636], [3.984, 0.674, 7.868], [2.973, 6.073, 6.431], [8.116, 2.613, 7.244], [3.692, 1.853, 5.509], [8.619, 3.438, 9.63], [1.74, 4.308, 9.621], [9.042, 3.619, 8.092], [3.614, 4.779, 5.609], [7.008, 1.477, 5.308], [4.43, 6.741, 10.374], [8.846, 6.849, 5.567], [2.383, 5.904, 11.731], [7.976, 3.222, 12.168], [8.65, 8.45, 7.718], [5.913, 5.393, 8.825], [3.613, 0.613, 9.461], [8.992, 1.159, 10.772], [7.999, 2.455, 10.766], [4.998, 2.616, 11.046], [5.553, 5.58, 10.419], [9.464, 8.312, 14.699], [4.93, 4.224, 10.972], [7.038, 2.917, 6.078], [7.791, 9.51, 10.012], [1.665, 5.462, 7.183], [4.604, 2.26, 12.572], [0.419, 6.022, 23.685], [9.83, 2.818, 14.165], [5.433, 4.325, 19.099], [8.06, 7.764, 21.676], [5.339, 0.768, 21.872], [0.089, 2.364, 16.791], [8.104, 2.512, 23.631], [9.16, 1.083, 18.972], [0.414, 2.522, 23.69], [0.672, 7.772, 19.565], [5.494, 7.666, 19.61], [5.524, 6.739, 15.972], [1.997, 5.53, 16.31], [0.412, 9.525, 23.692], [6.812, 4.263, 23.258], [4.815, 0.776, 19.112], [6.643, 0.303, 18.51], [1.666, 7.902, 17.698], [4.642, 9.471, 20.039], [4.428, 5.942, 20.0], [8.06, 4.261, 21.673], [8.104, 9.509, 23.637], [5.339, 4.268, 21.868], [1.562, 7.774, 23.262], [0.089, 0.77, 21.874], [8.924, 2.99, 18.225], [2.81, 7.779, 21.676], [7.313, 8.271, 18.885], [3.575, 10.489, 17.655], [8.06, 0.76, 21.678], [5.339, 7.771, 21.87], [4.844, 3.513, 14.831], [5.875, 2.75, 16.31], [0.087, 7.773, 21.876], [4.224, 2.519, 22.157], [6.81, 7.764, 23.261], [5.762, 0.93, 15.506], [2.147, 1.896, 19.239], [1.56, 0.773, 23.266], [8.109, 6.008, 23.631], [9.475, 2.518, 22.16], [4.603, 2.624, 20.043], [5.663, 2.516, 23.685], [2.855, 9.524, 23.636], [4.391, 2.302, 17.556], [5.428, 4.85, 17.147], [1.613, 4.041, 19.782], [0.292, 8.996, 16.38], [2.353, 1.703, 17.257], [9.473, 6.464, 19.976], [1.466, 5.943, 19.713], [0.648, 0.563, 19.664], [2.81, 4.271, 21.672], [2.86, 6.023, 23.626], [2.857, 2.526, 23.634], [9.477, 6.017, 22.159], [9.585, 9.453, 19.98], [0.213, 0.145, 14.834], [2.129, 4.05, 17.77], [9.473, 9.52, 22.163], [6.808, 0.763, 23.263], [1.604, 9.446, 20.041], [5.666, 6.017, 23.682], [4.227, 6.02, 22.154], [9.657, 8.061, 17.909], [0.089, 4.268, 21.874], [0.279, 6.416, 15.833], [2.21, 9.168, 15.54], [1.564, 4.271, 23.261], [4.222, 9.52, 22.161], [5.662, 9.516, 23.689], [2.81, 0.777, 21.679], [7.484, 7.909, 13.043], [2.623, 1.644, 15.041], [9.072, 6.524, 15.229], [10.359, 3.032, 19.766], [8.407, 6.493, 18.437], [3.316, 3.02, 13.833], [0.965, 0.113, 17.628], [6.98, 3.148, 18.577], [5.735, 8.71, 15.41], [5.96, 6.08, 14.134], [9.547, 1.587, 15.476], [0.074, 4.675, 11.691], [8.979, 10.238, 16.7], [9.218, 4.91, 17.804], [7.996, 2.412, 16.303], [3.272, 8.679, 17.089], [8.322, 9.913, 18.463], [6.828, 5.874, 19.293], [3.495, 6.728, 15.941], [9.389, 4.064, 12.855], [2.012, 0.001, 14.305], [4.792, 7.824, 17.784], [7.683, 6.642, 16.459], [2.296, 4.362, 14.794]]}, "structure_after_r2SCAN": {"cell_angstrom": [10.5, 10.5, 29.0], "elements": "O O Si O O Si O O O O Si Si O Si O O Si Si Si O Si O O O Si Si O O O O Si Si O O O O Si O O O O O Si O Si Si O Si O O O O Si O O O O O O O O Si O Si Si Si O O Si O O O O O Hf O O O O O O Hf Hf Hf Hf O Hf Hf O O O O O O O Hf O Hf O O O O O O Hf O Hf Hf O O Hf O Hf O O O O O Hf Hf Hf O O Hf O O O Hf O O O Hf Hf O O Hf O O O O Hf Hf O O O O Ga O Ta Ta O O O O Ta O O O O Ga Ta O O Ga Ga O O O", "tags": "100111001101111001110010100101000110100000010100001100010110011111110101211221212111122111112222212112211222112221221111111122221112212212112222111111111111111111111111", "positions_angstrom": [[8.505, 5.661, 13.48], [4.109, 6.675, 7.437], [1.584, 4.051, 7.961], [7.737, 10.346, 14.038], [6.772, 6.019, 11.335], [1.596, 4.578, 11.187], [2.352, 7.379, 5.684], [8.678, 5.124, 7.578], [3.842, 2.106, 9.977], [6.412, 2.067, 10.404], [1.629, 8.667, 6.405], [7.109, 6.422, 12.855], [2.733, 0.072, 12.465], [1.38, 9.209, 9.435], [9.436, 9.601, 12.151], [1.655, 8.47, 8.031], [7.398, 9.168, 8.494], [4.093, 9.774, 12.059], [9.151, 10.11, 10.641], [2.27, 3.415, 12.122], [3.836, 0.393, 6.262], [2.869, 3.189, 7.493], [3.794, 8.188, 12.322], [0.127, 3.354, 7.796], [3.102, 7.238, 11.206], [7.943, 5.652, 6.214], [7.91, 9.407, 5.394], [10.337, 9.533, 9.735], [6.96, 10.434, 7.574], [2.005, 8.169, 10.485], [5.672, 6.67, 7.857], [6.789, 10.482, 5.953], [5.194, 10.15, 5.712], [2.054, 0.171, 9.48], [5.348, 10.143, 12.996], [5.534, 3.272, 6.619], [8.561, 9.092, 13.39], [0.074, 8.82, 5.917], [6.182, 8.06, 8.553], [6.534, 6.389, 6.526], [7.602, 4.289, 5.341], [2.514, 9.981, 6.01], [3.943, 3.288, 6.263], [4.392, 10.112, 10.477], [9.007, 8.393, 6.12], [6.096, 10.188, 14.436], [3.984, 0.674, 7.868], [2.973, 6.073, 6.431], [8.116, 2.613, 7.244], [3.692, 1.853, 5.509], [8.604, 3.489, 9.624], [1.773, 4.351, 9.582], [9.042, 3.619, 8.092], [3.614, 4.779, 5.609], [7.008, 1.477, 5.308], [4.358, 6.724, 10.322], [8.846, 6.849, 5.567], [2.342, 5.931, 11.728], [7.9, 3.226, 12.115], [8.65, 8.45, 7.718], [5.913, 5.393, 8.825], [3.6, 0.621, 9.433], [8.973, 1.205, 10.686], [7.954, 2.474, 10.705], [4.991, 2.628, 10.975], [5.512, 5.595, 10.387], [9.48, 8.361, 14.53], [4.929, 4.239, 10.98], [7.038, 2.917, 6.078], [7.777, 9.527, 10.009], [1.665, 5.462, 7.183], [4.619, 2.227, 12.489], [0.406, 6.116, 23.366], [9.912, 2.837, 13.895], [5.442, 4.425, 18.833], [8.046, 7.857, 21.357], [5.326, 0.862, 21.552], [0.086, 2.426, 16.523], [8.091, 2.606, 23.312], [9.155, 1.175, 18.678], [0.401, 2.616, 23.371], [0.686, 7.836, 19.293], [5.517, 7.761, 19.329], [5.522, 6.827, 15.746], [2.02, 5.629, 16.113], [0.399, 9.619, 23.372], [6.798, 4.357, 22.939], [4.819, 0.87, 18.834], [6.643, 0.403, 18.225], [1.704, 7.963, 17.443], [4.658, 9.559, 19.747], [4.432, 6.046, 19.697], [8.046, 4.355, 21.354], [8.09, 9.602, 23.318], [5.325, 4.362, 21.549], [1.548, 7.867, 22.943], [0.076, 0.864, 21.555], [8.925, 3.065, 17.896], [2.796, 7.873, 21.356], [7.318, 8.343, 18.563], [3.574, 10.593, 17.406], [8.046, 0.854, 21.359], [5.325, 7.865, 21.551], [4.867, 3.644, 14.623], [5.906, 2.841, 16.075], [0.074, 7.867, 21.556], [4.21, 2.613, 21.838], [6.797, 7.858, 22.942], [5.764, 1.031, 15.251], [2.124, 1.985, 18.986], [1.546, 0.867, 22.946], [8.095, 6.101, 23.312], [9.461, 2.611, 21.841], [4.601, 2.726, 19.747], [5.649, 2.61, 23.366], [2.842, 9.618, 23.317], [4.397, 2.388, 17.284], [5.425, 4.967, 16.904], [1.58, 4.11, 19.507], [0.33, 9.058, 16.135], [2.354, 1.835, 17.006], [9.497, 6.52, 19.694], [1.495, 6.013, 19.385], [0.636, 0.641, 19.358], [2.797, 4.365, 21.353], [2.847, 6.117, 23.307], [2.844, 2.62, 23.315], [9.463, 6.111, 21.84], [9.566, 9.536, 19.681], [0.241, 0.179, 14.588], [2.143, 4.085, 17.509], [9.459, 9.614, 21.844], [6.795, 0.857, 22.944], [1.58, 9.527, 19.765], [5.653, 6.111, 23.363], [4.214, 6.114, 21.835], [9.687, 8.117, 17.638], [0.075, 4.362, 21.555], [0.318, 6.486, 15.599], [2.245, 9.206, 15.292], [1.551, 4.364, 22.941], [4.209, 9.614, 21.842], [5.648, 9.61, 23.37], [2.796, 0.871, 21.36], [7.528, 7.983, 12.857], [2.628, 1.68, 14.845], [9.109, 6.57, 15.028], [10.311, 3.137, 19.472], [8.412, 6.571, 18.162], [3.332, 3.073, 13.687], [0.982, 0.19, 17.349], [6.966, 3.23, 18.216], [5.813, 8.807, 15.224], [5.957, 6.168, 13.923], [9.562, 1.618, 15.195], [0.042, 4.728, 11.546], [8.992, 10.307, 16.436], [9.229, 4.991, 17.507], [8.013, 2.478, 15.991], [3.285, 8.8, 16.849], [8.313, 10.004, 18.176], [6.846, 5.961, 19.046], [3.523, 6.777, 15.671], [9.346, 4.11, 12.682], [2.032, 0.046, 14.077], [4.781, 7.925, 17.529], [7.695, 6.703, 16.214], [2.303, 4.406, 14.645]]}, "run_times": ["melt and quench of 2 cells with the learned potential PET-MAD, 64 runs (168 atoms): 1,980 to 5,431 s each on 4 vCPUs (AMD EPYC, Intel Xeon).", "r²SCAN relaxation, 128 runs (168 atoms): 87 to 1,129 s each on 16 vCPUs (AMD EPYC, Intel Xeon).", "HSE06 single point, 4 runs (168 atoms): 411 to 964 s each on 16 vCPUs (AMD EPYC, Intel Xeon)."]}